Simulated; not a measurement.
{"formula": "Ti4ZnAl11", "space_group": "P4mm", "property": "plasma frequency and Fermi velocity", "method": {"name": "r²SCAN", "program": "The DFT code and BoltzTraP2 26.3.1", "known_error": "In our tests on 28 metals, its plasma frequencies missed the measured ones by 13% in the median and were mostly too high, most of all in the magnets Fe and FeSn, at 1.7 and 2.6 times the measured."}, "notes": ["BoltzTraP2 interpolated the bands from 225 irreducible k-points. The sums over the Fermi surface are at 300 K, without spin–orbit coupling. The plasma frequency is Drude's, unscreened. All electrons are taken to have one mean free path λ, which isn't calculated. Correlations that make electrons heavier are left out."], "structure": {"cell": {"a": 3.883, "c": 16.435}, "sites": [["Ti", "1a", 0, 0, 0], ["Ti", "1a", 0, 0, 0.2374], ["Ti", "1b", 0.5, 0.5, 0.5016], ["Ti", "1b", 0.5, 0.5, 0.7373], ["Zn", "1a", 0, 0, 0.7416], ["Al", "1a", 0, 0, 0.4949], ["Al", "1b", 0.5, 0.5, 0.2438], ["Al", "1b", 0.5, 0.5, 0.9899], ["Al", "2c", 0.5, 0, 0.118], ["Al", "2c", 0.5, 0, 0.3695], ["Al", "2c", 0.5, 0, 0.6211], ["Al", "2c", 0.5, 0, 0.8654]], "relaxed_in": "r²SCAN", "starting_structure": "a calculated one from the Materials Project"}, "values": {"plasma_frequency_eV": 3.56, "rms_fermi_velocity_1e5_m_per_s": 5.07, "resistivity_times_mean_free_path_1e-16_ohm_m2": 20.7, "lowest_plasma_frequency_eV": 2.41, "highest_plasma_frequency_eV": 4.02, "resistivity_times_mean_free_path_along_best_axis_1e-16_ohm_m2": 16.1, "resistivity_times_mean_free_path_along_worst_axis_1e-16_ohm_m2": 48.3}, "ground_state": {"method": "r²SCAN", "program": "dft", "energy_above_hull_meV_per_atom": 15, "magnetic_order": "none"}, "notes_on_the_results": {"notes": ["The plasma frequency is 4.02 eV in the ab plane and 2.41 along c, with a root mean square of 3.56. On their own k-mesh, these sums have 0.29 states per eV and atom at the Fermi level.", "The resistivity times λ is 16.1 × 10⁻¹⁶ Ω m² in the ab plane and 48.3 along c, with a harmonic mean of 20.7."]}, "run_times": {"this_property": ["r²SCAN single point with band energies, 5 runs (16 atoms, 196 k-points): from 9 s (bands at 44 k-points) to 25 s (bands at 320 k-points) on 16 vCPUs (AMD EPYC), summing to 79 s.", "BoltzTraP2, band interpolation and Boltzmann transport, 3 runs (16 atoms, 7 bands): from 3 s (44 irreducible k-points) to 4 s (98 irreducible k-points) on 4 vCPUs (AMD EPYC), summing to 10 s.", "Together these used 22 vCPU-minutes."]}}